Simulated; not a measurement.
{"formula": "SbTeSe3", "space_group": "P2_1/m", "property": "optical response and colour of a metal", "method": {"name": "r²SCAN+rVV10", "program": "dft", "known_error": "In our tests on 21 metals, its reflectance near 633 nm missed the measured one by 4 percentage points in the median, but by 19 to 28 in copper, TiN and AuAl₂, and in an earlier test by 38 in VN."}, "notes": ["The spectrum is that of independent particles, without local fields or spin–orbit coupling. The free electrons' damping isn't calculated, but taken as 0.1 eV. The transitions between bands are smeared by 0.1 eV, and their lifetimes, which would smooth peaks and dips, are left out.", "A reflectance is a flat surface's at normal incidence, and the colour is that of its mirror reflection in daylight. They and ε are means over polarisations. The film is free-standing and has that mean ε, and the sunlight is AM1.5G. The sphere is far smaller than the wavelength, and a value for a range is a mean over photon energy.", "The lowest plasmon is taken as the first energy at which ε₁ rises through zero with an ε₂ under 2, or under 5 if that zero is sharp. The strongest peak of energy loss can lie far higher."], "caution": "Some of these results are doubtful; see the notes after them.", "structure": {"cell": {"a": 5.43, "b": 4.465, "c": 13.124, "beta": 86.29}, "sites": [["Sb", "2e", -0.0084, 0.25, 0.1256], ["Te", "2e", 0.0737, 0.25, 0.6335], ["Se", "2e", 0.3298, 0.25, 0.7942], ["Se", "2e", 0.7371, 0.25, 0.9677], ["Se", "2e", 0.7355, 0.25, 0.4365]], "relaxed_in": "r²SCAN+rVV10", "starting_structure": "a calculated one from the Alexandria database"}, "values": {"unscreened_plasma_energy_of_free_electrons_eV": 2.71, "least_unscreened_plasma_energy_over_polarisations_eV": 0.19, "polarisation_of_plasmon_and_onset": "in the direction in which the crystal conducts best", "lowest_plasmon_eV": 1.12, "interband_onset_eV": 0.43, "width_of_clear_window_above_plasmon_eV": 0.0, "reflectance_percent": {"450 nm": 48, "550 nm": 42, "633 nm": 40, "650 nm": 39}, "permittivity_at_633_nm": {"ε1": 17, "ε2": 7.4}, "interband_ε2": {"0.5 eV": 1.4, "0.75 eV": 0.7, "1 eV": 0.89, "1.25 eV": 1.4, "1.5 eV": 2.9, "2 eV": 8.2, "3 eV": 18, "5 eV": 6.1}, "colour_CIELAB": {"L*": 71, "a*": 0, "b*": -6, "C*": 6}, "sunlight_absorbed_by_an_opaque_piece_percent": 60, "daylight_through_a_10_nm_film_percent": 29, "width_of_hyperbolic_range_eV": 0.71, "absorption_of_a_small_sphere_in_water_um2_per_um3": {"400 to 700 nm": 7.6, "700 to 1350 nm": 3.6}, "mean_interband_ε2_from_800_to_2500_nm": 1.4}, "ground_state": {"method": "r²SCAN+rVV10", "program": "dft", "energy_above_hull_meV_per_atom": 116, "magnetic_order": "none"}, "notes_on_the_results": {"notes": ["The free electrons' plasma energy is 2.71 eV (4.7 along b, 0.4 along a and 0.2 perpendicular to the ab plane). The plasmon is given for light polarised in the direction in which the crystal conducts best. With the transitions between bands, the lowest plasmon lies at 1.12 eV, where that polarisation's ε₁ rises through zero and ε₂, with the free electrons' part, is 3.6. With such a loss a zero counts only if its width is under a fifth of its energy, and this one's width is 0.22 eV, which depends on the assumed damping.", "Up to 8 eV, the mean ε₂ of the transitions between bands has local peaks of 1.5 at 0.6 eV and 21 at 2.7 eV. For light polarised in the direction in which the crystal conducts best, the ε₂ of the transitions between bands first reaches 1 at 0.43 eV. It is over 1 at the plasmon, so no clear window, in which it would stay under 1, opens there.", "At 633 nm, depending on the polarisation, the reflectance runs from 36 to 43%, a contrast of 7 points.", "Between 0.5 and 5 eV, a small sphere of it in water absorbs with its most prominent peak at 1.03 eV, where its cross-section for each volume is 9.9 μm² per μm³ and ε is −3.2 + 3.7i for the polarisation that absorbs most. By 5 eV that cross-section has risen further, to 74. The sphere's plasmon needs ε₁ near −3.5 and a small ε₂.", "From 0.3 eV, the lowest energy that is looked at, to 1.01 eV the crystal is hyperbolic: ε₁ is negative for one polarisation and positive for another, and in both larger in size than ε₂. The loss matters least at 0.68 eV, where ε is −31 + 7.3i along b and 9.6 + 0.17i perpendicular to the bc plane. Its upper end is set by the negative ε₁, and just beyond it ε is −3.6 + 3.8i along b.", "Local fields would change ε most for light polarised perpendicular to its chains. Its free electrons move almost only along one direction. Such a metal often opens a gap by a Peierls distortion, which needs a larger cell or less symmetry than the relaxation allows.", "The remaining notes are on the crystal's structure and ground state.", "The crystal's relaxation moved far from the starting structure."]}, "run_times": {"this_property": ["r²SCAN+rVV10 single point with independent-particle optics (10 atoms, 196 k-points, 86 empty bands): 28 min on 16 vCPUs (AMD EPYC)."]}}